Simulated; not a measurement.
{"formula": "Cs2Al2Sb2O7", "space_group": "P-3m1", "property": "lattice thermal conductivity", "of": {"temperature_K": 300}, "method": {"name": "the phonons' Boltzmann equation with three-phonon, four-phonon and isotope scattering, and wave-like tunnelling between branches, on forces from r²SCAN", "program": "The DFT code, phono3py 4.13 and FourPhonon 1.3, with our own scripts for the force constants", "known_error": "In our test of r²SCAN near 300 K on 44 crystals that are bonded in three dimensions, it lay typically 13% above single crystals' measured values and 50% above polycrystals', and one in ten was off by a factor of 2."}, "notes": ["The crystal is taken as perfectly ordered, and any mixing of its elements on one kind of site, as in a solid solution, would usually lower the conductivity, and greatly if their masses differ widely.", "The conductivity is a mean over directions, for the perfect lattice as it is at 0 K, whether or not that survives to this temperature.", "The force constants were fitted to the forces in 88 randomly displaced supercells, with Born charges found by perturbation theory with r²SCAN.", "The strongest bonds set the cubic forces' share, which says little of a loosely held atom.", "The carriers' medians are weighted by the heat that each mode carries, and that of the free path needn't be the product of the other two. These medians follow whichever modes still carry the heat, so more scattering can raise them.", "The carriers' speed along a direction is only its part that way, and the figures that name no direction are of the mean.", "Branches are counted from the lowest at each wavevector.", "The phonons' mesh has 567 wavevectors, and a listed mode's share of the heat is that of all its equivalent wavevectors together. The modes nearest Γ also stand for the longer waves that the mesh misses, so their shares, and those of the lowest frequencies, depend on the mesh.", "Tunnelling between branches is in the conductivity, and is left out of the shares of the heat and of the medians.", "An element's sites are numbered in the order in which the structure lists them.", "Wavevectors q are in the reciprocal axes of the conventional cell.", "The values leave out spin–orbit coupling.", "The remaining notes are on the crystal's structure and ground state.", "The gap in r²SCAN is typically 20 to 30% too narrow, by our tests."], "values": {"conductivity_W_per_m_K": 2.6, "conductivity_by_axis_W_per_m_K": {"a": 3.4, "b": 3.4, "c": 1.1}, "isotopically_pure_conductivity_W_per_m_K": 2.6, "conductivity_in_100_nm_grains_W_per_m_K": 2.0, "conductivity_by_axis_within_one_100_nm_grain_W_per_m_K": {"a": 2.5, "b": 2.5, "c": 0.86}, "frequency_below_which_heat_is_carried_in_100_nm_grains_cm-1": {"50%": 60, "90%": 239}, "percent_of_heat_by_the_lowest_three_branches_in_100_nm_grains": 43, "lattice_thermal_diffusivity_mm2_per_s": 1.6, "isochoric_heat_capacity_MJ_per_m3_K": 1.62, "heat_carriers": {"median_free_path_nm": 21, "median_speed_km_per_s": 2.1, "median_lifetime_ps": 11, "percent_of_heat_capacity_that_carries_half_the_heat": 1.4}, "heat_carriers_along_the_best_direction": {"median_speed_km_per_s": 1.9, "median_lifetime_ps": 11, "percent_of_heat_capacity_that_carries_half_the_heat": 0.79}, "heat_carriers_along_the_worst_direction": {"median_speed_km_per_s": 1.3, "median_lifetime_ps": 8.8, "percent_of_heat_capacity_that_carries_half_the_heat": 0.65}, "frequency_below_which_heat_is_carried_cm-1": {"50%": 45, "90%": 181}, "percent_of_heat_by_frequency_cm-1": {"0 to 50": 54, "50 to 100": 28, "100 to 150": 6, "150 to 200": 3, "200 to 250": 2, "250 to 300": 1, "300 to 350": 1, "over 350": 5}, "percent_of_heat_by_branch": {"1": 13, "2": 21, "3": 22, "4": 7, "5": 9, "6": 4, "7 to 39": 25}, "modes_that_carry_the_most_heat": [{"branch": 3, "at": "q = (1/9, 0, 0)", "equivalent_wavevectors": 6, "frequency_cm-1": 39, "speed_km_per_s": 4.7, "lifetime_ps": 26, "percent_of_heat": 7.8}, {"branch": 2, "at": "q = (1/9, 0, 0)", "equivalent_wavevectors": 6, "frequency_cm-1": 22, "speed_km_per_s": 2.6, "lifetime_ps": 59, "percent_of_heat": 5.8}, {"branch": 3, "at": "q = (0, 1/9, 1/7)", "equivalent_wavevectors": 6, "frequency_cm-1": 41, "speed_km_per_s": 4.4, "lifetime_ps": 20, "percent_of_heat": 4.3}, {"branch": 3, "at": "q = (1/9, 0, 1/7)", "equivalent_wavevectors": 6, "frequency_cm-1": 39, "speed_km_per_s": 4.3, "lifetime_ps": 20, "percent_of_heat": 4.3}, {"branch": 2, "at": "q = (0, 1/9, 1/7)", "equivalent_wavevectors": 6, "frequency_cm-1": 22, "speed_km_per_s": 2.4, "lifetime_ps": 51, "percent_of_heat": 3.3}, {"branch": 2, "at": "q = (1/9, 0, 1/7)", "equivalent_wavevectors": 6, "frequency_cm-1": 25, "speed_km_per_s": 2.5, "lifetime_ps": 30, "percent_of_heat": 2.2}, {"branch": 2, "at": "q = (1/9, 1/9, 1/7)", "equivalent_wavevectors": 12, "frequency_cm-1": 38, "speed_km_per_s": 2.4, "lifetime_ps": 15, "percent_of_heat": 1.5}, {"branch": 1, "at": "q = (1/9, 0, 0)", "equivalent_wavevectors": 6, "frequency_cm-1": 13, "speed_km_per_s": 1.8, "lifetime_ps": 30, "percent_of_heat": 1.3}], "heat_capacity_weighted_anharmonic_linewidth_percent_of_frequency": 2.3, "cubic_forces_at_classical_thermal_displacements_percent_of_harmonic": 18, "four_phonon_percent_of_heat_carrying_phonons_scattering": 12, "tunnelling_percent_of_conductivity": 7}, "structure": {"cell": {"a": 5.726, "c": 8.96}, "sites": [["Cs", "2d", "1/3", "2/3", 0.4024], ["Al", "2c", 0, 0, 0.1906], ["Sb", "2d", "1/3", "2/3", 0.8546], ["O", "1a", 0, 0, 0], ["O", "6i", 0.1671, 0.8329, 0.7372]], "relaxed_in": "r²SCAN", "starting_structure": "a calculated one from the Materials Project"}, "ground_state": {"method": "r²SCAN", "program": "dft", "energy_above_hull_meV_per_atom": 0, "magnetic_order": "none"}, "notes_on_the_results": {"notes": ["The conductivity would be 15% higher without four-phonon scattering, and 1% lower in the relaxation-time approximation.", "Our own correction for the longest sound waves, which phono3py's mesh samples poorly, gives 13% of the conductivity.", "The grains' walls are taken to scatter every phonon. The conductivity in grains includes 0.19 W/(m K) of tunnelling, which was calculated again with the walls' scattering added to the modes' widths. The values by axis within one grain include tunnelling.", "Tunnelling isn't calculated again for the mean values without four-phonon scattering and with one isotope of each element, but is held at 0.19 W/(m K).", "By the fitted force constants, the lowest optical mode at Γ is 45 cm⁻¹, moving the atoms mostly perpendicular to c, with 58% of its kinetic energy on Sb, 19% on Cs and 16% on O (16% on O2); and the lowest mode of the waves that double the cell, at A, is 26 cm⁻¹, moving the atoms mostly perpendicular to c, with 45% of its kinetic energy on Cs, 38% on Sb and 12% on O (12% on O2). Under 40 cm⁻¹ the fit can be off by tens of cm⁻¹, and can hide a weak instability. A mode can be low because its atoms are heavy, so these shares needn't show which atom is held most loosely.", "A separate calculation of its harmonic spectrum, by frozen waves, found no imaginary mode at its own wavevectors."]}, "run_times": {"this_property": ["Drawing of randomly displaced supercells: 2 s on 4 vCPUs (AMD EPYC).", "r²SCAN single point, 26 runs: from 21 s (39 atoms, 2×2×2 k-mesh) to 33 s (65 atoms, 3 k-points) on 4 vCPUs (AMD EPYC), summing to 11 min.", "r²SCAN single point, 66 runs: from 7 s (52 atoms, 6 k-points) to 15 s (65 atoms, 6 k-points) on 16 vCPUs, summing to 12 min.", "r²SCAN DFPT permittivity and Born charges with their ground state (13 atoms, 48 k-points, further k-points of its own for the field's response): 11 s on 16 vCPUs (AMD EPYC).", "phono3py and FourPhonon, phonon Boltzmann transport with three-phonon scattering and randomly sampled four-phonon processes, after a fit of force constants to given forces (13 atoms, 567 three-phonon q-points): 2.3 min on 16 vCPUs (Intel Xeon).", "Together these used 4.5 vCPU-hours."]}}